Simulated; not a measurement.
{"material": "amorphous Si₂N₂O", "defect": "Se in place of N", "method": "These results are calculated by density functional theory, in the hybrid HSE06 unless a key names another functional. The film is modelled by 6 periodic cells, with no surface, which were chosen from 32 for a low energy, a wide gap and few dangling bonds. First the learned potential PET-MAD-S 1.6 quenched 1 from the melt at about 60 K/ps, with springs to keep hot anions from pairing; learned NEP potentials quenched 5 from the melt at about 4 K/ps and a chosen density, with springs against gas molecules, and the learned PET-MAD-S 1.6 annealed those. r²SCAN then aged each by keeping whichever of over 100 local disturbances lowered it, and r²SCAN+rVV10 relaxed it to zero stress. Plain r²SCAN then relaxed its atoms once more. Each site is a random N atom of a cell. The film only relaxes about the defect, and isn't melted or annealed with it, so an impurity that was there during growth may be bonded otherwise. Our plane-wave PAW DFT code relaxed each charge at fixed volume and spin, first in r²SCAN (500 eV) from distorted starts and from the neighbouring charges' structures, and then in HSE06 (450 eV) from the best of those, at the k-point (¼, ¼, ¼), with Γ too for the band edges. Spin–orbit coupling and zero-point motion are left out. Charged cells have Kumagai and Oba's correction, and vertical levels that of Gake et al., both in our own code, with the film's dielectric constants from perturbation theory in r²SCAN, at Γ in one to three of its cells.", "known_error": "In our tests, mostly on vacancies, H and main-group guests in oxides and nitrides, a site's thermodynamic level in HSE06 moved by 0.05 eV in VASP at the same structures (root mean square), by 0.2 in a cell four times as large, and by 0.2 with 60% more starts, which moved a mean of six sites by 0.1. Most hardly moved, and a few by 1 eV or more. Those starts moved HSE06's vertical levels by 0.4 eV, and formation energies in both HSE06 and r²SCAN by 0.2, apart from two sites in Si₃N₄. Where we compared them, HSE06's gaps of such cells lay from about 1.5 eV under measured ones (SiO₂ and AlN) to about 1 over (Nb₂O₅), so whether a level near an edge is in a real film's gap isn't settled.", "check_against_measurements": "We found no measured level of an identified defect in an amorphous nitride. In HSE06, eleven vertical levels in amorphous oxides were 0.9 eV from measured absorption, photoemission and detrapping energies (root mean square), which misses our bar of 0.6, though an absorption also has the attraction that these leave out. The error in a change was 1.2 eV, against 2.1 for predicting none. HSE06's thermodynamic levels in two silicate glasses failed against redox potentials in melts: under 80% of pairs were in order, and changes were worse than predicting none. A melt compensates each charge and these cells don't, and the errors follow the defect's charge, by about 1 eV for each unit.", "warnings": ["Some of these results are doubtful; see the notes after them."], "definitions": "A level is the Fermi level at which two relaxed charges are equal in energy, whatever barrier lies between them. A vertical level keeps the atoms of its first charge, and has no attraction between electron and hole. Each method's edges are its own highest filled and lowest empty levels of the same cell with nothing added. They can be tail states, and they and the film's own traps can lie on the miscoordinated atoms that a fast quench leaves. U is the level at which a charge gains an electron less that at which it loses one. It is given only at sites where every carrier is on or beside the defect, so its mean needn't be the difference of the mean levels. A carrier counts as spread if under about half of it lies in a sphere of 15 atoms' volume. So small a cell can't hold a shallow, hydrogen-like state. A state with no unpaired electron is spin-restricted. Each method has its own state of each charge, which is the lowest that it found, except that one with a spread carrier has to be 0.7 eV lower to count, and one with a carrier trapped elsewhere 0.5 eV. Charges that weren't tried can be lower, as the film itself can trap further carriers. A bond is any contact within 0.45 Å of the covalent radii's sum that no third atom bridges at over 80°. Formation energies have the Fermi level at the method's own valence edge, and exchange atoms with trigonal Se and N₂ molecules. They leave out what the glass itself gained, where undoing the defect shows a gain. An atom's spin or share is that in its Voronoi cell.", "charges_tried": ["+2", "+1", "0", "−1"], "site": "2 of 6", "place_angstrom": [1.79, 3.39, 8.07], "bonds_of_the_N_that_was_there_in_r2scan": "Si at 1.71, Si at 1.73, Si at 1.79 Å", "the_host_cells_atoms_by_number_of_bonds_in_r2scan": {"N": {"3": 44}, "O": {"2": 21, "3": 1}, "Si": {"4": 43, "5": 1}}, "structure_before_relaxing_made_from_the_r2scan_host": {"lattice_angstrom": [[11.263, -0.016, 0.034], [-0.017, 10.903, 0.056], [0.034, 0.056, 10.665]], "positions_angstrom": {"N1": [6.02, 0.72, 3.54], "N2": [8.65, 7.94, 7.77], "N3": [4.71, 7.51, 4.01], "N4": [7.74, 3.04, 8.18], "N5": [6.32, 3.41, 5.76], "N6": [2.37, 7.29, 5.45], "N7": [6.5, 10.7, 0.97], "N8": [9.62, 5.68, 1.91], "N9": [10.69, 3.6, 8.2], "N10": [6.73, 6.62, 5.93], "N11": [1.25, 10.53, 1.09], "N12": [2.36, 8.03, 0.31], "N13": [4.74, 6.95, 9.86], "N14": [2.64, 7.97, 8.29], "N15": [6.69, 5.69, 8.48], "N16": [4.61, 8.49, 6.54], "N17": [7.08, 6.24, 0.83], "N18": [3.99, 10.61, 2.2], "N19": [11.16, 1.14, 9.6], "N20": [6.16, 3.87, 10.51], "N21": [10.05, 3.63, 3.53], "N22": [0.13, 8.1, 6.72], "N23": [7.45, 0.67, 6.04], "N24": [9.88, 1.01, 4.5], "N25": [3.45, 3.3, 0.99], "N26": [0.91, 2.76, 0.24], "N27": [10.05, 10.53, 7.37], "N28": [9.3, 9.41, 5.38], "N29": [0.41, 9.38, 9.29], "N30": [7.08, 8.58, 10.02], "N31": [9.05, 10.04, 9.87], "N32": [0.37, 3.45, 5.36], "N33": [3.88, 5.75, 7.33], "N34": [4.93, 4.99, 4.56], "N35": [2.87, 6.47, 2.73], "N36": [0.07, 6.18, 4.13], "N37": [4.34, 9.75, 10.13], "N38": [4.14, 2.52, 3.79], "N39": [4.3, 4.11, 8.98], "N40": [4.5, 10.82, 5.25], "N41": [9.05, 2.83, 6.14], "N42": [6.81, 9.15, 4.66], "N43": [0.33, 7.7, 1.61], "O44": [0.87, 5.58, 6.73], "O45": [2.13, 9.99, 6.81], "O46": [8.67, 4.71, 10.08], "O47": [5.34, 8.25, 1.4], "O48": [2.15, 9.01, 3.32], "O49": [10.62, 1.09, 1.84], "O50": [9.45, 7.24, 10.31], "O51": [1.65, 5.37, 0.57], "O52": [4.24, 11.06, 7.78], "O53": [6.55, 0.19, 8.98], "O54": [9.15, 7.69, 3.39], "O55": [7.66, 3.94, 2.01], "O56": [3.64, 3.22, 6.32], "O57": [5.13, 4.85, 2.14], "O58": [8.9, 5.35, 7.1], "O59": [8.79, 10.11, 2.89], "O60": [8.21, 1.54, 2.19], "O61": [2.38, 0.68, 3.57], "O62": [4.5, 1.57, 9.88], "O63": [5.68, 2.27, 1.63], "O64": [7.86, 5.13, 4.17], "O65": [1.39, 3.97, 2.74], "Si66": [9.17, 3.78, 7.54], "Si67": [4.98, 9.83, 1.1], "Si68": [5.76, 7.96, 5.31], "Si69": [3.78, 10.08, 6.59], "Si70": [7.27, 4.25, 9.29], "Si71": [7.35, 10.28, 10.2], "Si72": [10.47, 6.95, 2.75], "Si73": [2.31, 10.43, 2.49], "Si74": [4.16, 0.69, 3.67], "Si75": [7.44, 2.35, 6.53], "Si76": [3.55, 8.22, 9.74], "Si77": [7.74, 6.49, 7.34], "Si78": [1.84, 6.79, 1.35], "Si79": [8.65, 8.37, 9.45], "Si80": [8.77, 5.95, 0.44], "Si81": [2.97, 7.76, 3.92], "Si82": [6.52, 4.7, 1.21], "Si83": [4.6, 3.12, 10.29], "Si84": [6.26, 10.78, 5.0], "Si85": [4.7, 3.4, 5.12], "Si86": [1.82, 3.86, 1.15], "Si87": [3.39, 7.29, 6.86], "Si88": [8.44, 8.99, 4.02], "Si89": [8.8, 4.58, 2.96], "Si90": [10.44, 10.63, 9.03], "Si91": [3.3, 4.08, 7.65], "Si92": [0.54, 2.77, 9.19], "Si93": [6.69, 1.04, 2.08], "Si94": [9.17, 0.13, 5.87], "Si95": [4.92, 0.19, 9.16], "Si96": [4.42, 5.98, 3.3], "Si97": [4.96, 5.7, 8.7], "Si98": [6.57, 5.06, 5.15], "Si99": [0.39, 1.11, 0.57], "Si100": [9.43, 0.71, 2.86], "Si101": [6.05, 7.44, 0.16], "Si102": [0.29, 4.42, 3.88], "Si103": [0.62, 4.0, 6.96], "Si104": [0.92, 8.96, 0.34], "Si105": [0.73, 6.83, 5.68], "Si106": [1.29, 8.92, 7.8], "Si107": [9.85, 8.82, 6.84], "Si108": [4.48, 3.11, 2.29], "Si109": [10.15, 2.64, 4.91], "Se110": [1.79, 3.39, 8.07]}}, "gap_in_hse06_ev": 4.63, "gap_in_r2scan_ev": 3.67, "levels": [{"charges": "+2/+1", "above_valence_edge_in_hse06_ev": -0.51, "below_conduction_edge_in_hse06_ev": 5.14, "above_valence_edge_in_r2scan_ev": -0.51, "notes_on_hse06": ["Here it lies below the valence edge, so charge +2 is at best metastable."]}, {"charges": "+1/0", "above_valence_edge_in_hse06_ev": 2.35, "below_conduction_edge_in_hse06_ev": 2.28, "above_valence_edge_in_r2scan_ev": 1.64}, {"charges": "0/−1", "above_valence_edge_in_hse06_ev": 1.93, "below_conduction_edge_in_hse06_ev": 2.69, "above_valence_edge_in_r2scan_ev": 1.3}, {"charges": "+1/−1", "above_valence_edge_in_hse06_ev": 2.14, "below_conduction_edge_in_hse06_ev": 2.49, "above_valence_edge_in_r2scan_ev": 1.47}], "vertical_levels": [{"from_charge": "+2", "to_charge": "+1", "above_valence_edge_in_hse06_ev": 0.25, "below_conduction_edge_in_hse06_ev": 4.38}, {"from_charge": "0", "to_charge": "+1", "above_valence_edge_in_hse06_ev": 0.11, "below_conduction_edge_in_hse06_ev": 4.52}, {"from_charge": "0", "to_charge": "−1", "above_valence_edge_in_hse06_ev": 3.13, "below_conduction_edge_in_hse06_ev": 1.5}, {"from_charge": "−1", "to_charge": "0", "above_valence_edge_in_hse06_ev": 1.06, "below_conduction_edge_in_hse06_ev": 3.56}], "u_by_charge_in_hse06_ev": {"+1": 2.86, "0": -0.42}, "states_in_hse06": [{"charge": "+2", "unpaired_electrons": 1, "carriers": "on or beside the defect", "formation_energy_in_r2scan_ev": 1.13, "correction_included_in_hse06_ev": 1.33, "bonds_of_the_added_Se": "Si at 2.30, Si at 2.35 Å", "atoms_with_most_spin": [{"atom": "Se110", "spin": 0.72}], "other_minima": [{"uncorrected_energy_over_this_in_hse06_ev": -0.36, "unpaired_electrons": 1, "carriers": "some trapped elsewhere in the film"}], "unpaired_electrons_tried_in_either_method": [1], "starts": {"HSE06": 2, "r²SCAN": 16}, "largest_force_ev_per_angstrom": 0.02, "relaxed_positions_of_atoms_that_moved_over_0.15_angstrom": {"N9": [10.83, 3.53, 8.22], "N19": [10.82, 1.03, 9.88], "N20": [6.02, 3.95, 10.39], "N33": [4.23, 5.98, 7.18], "N39": [4.05, 4.26, 8.88], "O44": [1.78, 4.84, 7.24], "O49": [10.7, 1.1, 2.1], "O62": [4.46, 1.66, 9.74], "Si83": [4.46, 3.21, 10.14], "Si90": [10.36, 10.53, 9.11], "Si91": [3.38, 4.53, 7.35], "Si92": [0.26, 2.52, 9.39], "Si99": [0.32, 1.02, 0.75], "Si103": [0.8, 3.59, 6.95], "Si105": [0.73, 7.13, 5.43], "Se110": [1.84, 1.74, 7.84]}}, {"charge": "+1", "unpaired_electrons": 0, "lowest_of_the_charges_tried_at_fermi_levels": "below 2.14 eV", "formation_energy_in_r2scan_ev": 0.62, "correction_included_in_hse06_ev": 0.38, "bonds_of_the_added_Se": "Si at 2.22, Si at 2.25 Å", "unpaired_electrons_tried_in_either_method": [0], "starts": {"HSE06": 1, "r²SCAN": 9}, "largest_force_ev_per_angstrom": 0.018, "relaxed_positions_of_atoms_that_moved_over_0.15_angstrom": {"N19": [10.76, 1.04, 9.91], "N20": [6.01, 3.95, 10.38], "N26": [0.79, 2.68, 0.33], "N33": [4.2, 5.97, 7.17], "N39": [4.05, 4.27, 8.86], "O44": [1.74, 4.9, 7.16], "O49": [10.71, 1.07, 2.13], "O56": [3.64, 3.39, 6.22], "Si83": [4.44, 3.21, 10.11], "Si91": [3.33, 4.51, 7.34], "Si92": [0.28, 2.49, 9.35], "Si99": [0.28, 1.04, 0.74], "Si103": [0.81, 3.57, 6.99], "Si105": [0.73, 7.1, 5.45], "Se110": [1.89, 1.86, 7.91]}}, {"charge": "0", "unpaired_electrons": 1, "carriers": "on or beside the defect", "formation_energy_in_r2scan_ev": 2.26, "bonds_of_the_added_Se": "Si at 2.24, Si at 2.47, Si at 2.69 Å", "shortest_new_or_shortened_unbridged_contacts_between_the_films_cations": ["Si91–Si103 at 2.51 Å"], "atoms_with_most_spin": [{"atom": "Se110", "spin": 0.38}, {"atom": "Si91", "spin": 0.25, "from_the_added_atom_angstrom": 2.7, "bonds": "O at 1.62, N at 1.70, N at 1.76, Si at 2.51, Se at 2.69 Å"}, {"atom": "Si103", "spin": 0.12, "from_the_added_atom_angstrom": 2.5, "bonds": "O at 1.64, N at 1.73, N at 1.80, Se at 2.47, Si at 2.51 Å"}], "unpaired_electrons_tried_in_either_method": [1], "starts": {"HSE06": 1, "r²SCAN": 14}, "largest_force_ev_per_angstrom": 0.047, "relaxed_positions_of_atoms_that_moved_over_0.15_angstrom": {"N9": [10.87, 3.68, 8.27], "N19": [10.8, 1.08, 9.86], "N33": [4.01, 5.85, 7.22], "N39": [4.08, 4.2, 8.93], "O44": [0.71, 5.61, 6.74], "O49": [10.69, 1.07, 2.08], "Si66": [9.3, 3.83, 7.61], "Si83": [4.49, 3.15, 10.18], "Si91": [3.27, 4.26, 7.44], "Si92": [0.32, 2.54, 9.31], "Si99": [0.29, 1.06, 0.71], "Si103": [0.83, 3.99, 6.94], "Se110": [1.93, 1.97, 7.86]}}, {"charge": "−1", "unpaired_electrons": 0, "carriers": "on or beside the defect", "lowest_of_the_charges_tried_at_fermi_levels": "above 2.14 eV", "formation_energy_in_r2scan_ev": 3.57, "correction_included_in_hse06_ev": 0.09, "bonds_of_the_added_Se": "Si at 2.17, Si at 2.65 Å", "shortest_new_or_shortened_unbridged_contacts_between_the_films_cations": ["Si91–Si103 at 2.32 Å"], "unpaired_electrons_tried_in_either_method": [0, 2], "starts": {"HSE06": 1, "r²SCAN": 17}, "largest_force_ev_per_angstrom": 0.036, "relaxed_positions_of_atoms_that_moved_over_0.15_angstrom": {"N9": [10.9, 3.69, 8.29], "N19": [10.72, 1.09, 9.92], "N20": [6.02, 3.92, 10.4], "N26": [0.8, 2.69, 0.31], "N31": [9.01, 9.89, 9.94], "N33": [4.02, 5.85, 7.2], "N39": [4.02, 4.2, 8.91], "N41": [9.18, 2.84, 6.25], "O44": [0.49, 5.66, 6.73], "O49": [10.71, 1.08, 2.13], "O52": [4.37, 10.98, 7.76], "Si66": [9.34, 3.82, 7.63], "Si83": [4.45, 3.16, 10.15], "Si91": [3.17, 4.29, 7.41], "Si92": [0.35, 2.49, 9.29], "Si99": [0.27, 1.07, 0.73], "Si103": [0.9, 4.06, 6.97], "Se110": [1.86, 1.78, 7.91]}}], "notes_on_the_results": {"warnings": ["In Si₃N₄, in both HSE06 and r²SCAN, a longer search lowered a few sites of defects in place of N by 2 eV or more, as the network rebonded about them, so these formation energies are the least settled."]}}